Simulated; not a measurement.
{"formula": "Co2Ir", "space_group": "Cmcm", "property": "Mössbauer parameters", "of": {"nucleus": "193Ir"}, "method": {"name": "r²SCAN", "program": "dft", "known_error": "These runs use the DFT code's usual PAW data, as the ground state did."}, "notes": ["The hyperfine field rests on the calculated magnetic order, leaves out its orbital and dipolar parts, which can be as large, and isn't given as a value. It has hardly been tested at this nucleus, and may be several times off.", "Spin–orbit coupling is left out, which can move the gradients at and beside Ir. In our tests it moved some heavy elements' by next to nothing, and Bi's in Bi₂Se₃ by over half.", "The gradients are those of the magnetic state, whose order, uneven filling of the orbitals or slight distortion can give a site a gradient or an asymmetry that the structure's symmetry forbids.", "Where the asymmetry is near 1, the signs and Vzz's axis say little.", "The remaining notes are on the crystal's structure and ground state.", "r²SCAN puts the magnetic metals Cr, Fe and Co too low in energy beside many of their compounds, so one that has been made can seem unstable, most of all where that element is among its competing phases.", "The magnetic orders were compared without spin–orbit coupling, which is strong on Ir, and can change which is lowest.", "r²SCAN can give a metal moments that are too large, or that the real one lacks, and can choose the wrong order."], "caution": "The crystal's structure or ground state is in some doubt; see the notes after the results.", "values": {"sites": {"Ir": {"isomer_shift_mm_per_s": 0.82, "quadrupole_splitting_mm_per_s": -0.92, "Vzz_1e21_V_per_m2": -5.34, "asymmetry": 0.87, "Vzz_axis": "along a (towards a neighbouring Ir)", "contact_hyperfine_field_T": null}}}, "structure": {"cell": {"a": 2.642, "b": 13.292, "c": 4.16}, "sites": [["Co", "4c", 0, 0.0586, 0.25], ["Co", "4c", 0, 0.7224, 0.25], ["Ir", "4c", 0, 0.3897, 0.25]], "relaxed_in": "r²SCAN", "starting_structure": "a calculated one from the Alexandria database"}, "ground_state": {"method": "r²SCAN", "program": "dft", "energy_above_hull_meV_per_atom": 37, "magnetic_order": "ferromagnetic"}, "notes_on_the_results": {"notes": ["The parameters are for atoms at rest. Velocities are for the γ ray of 73 keV. The splitting has the sign of eQVzz, for the ground level's tabulated quadrupole moment Q of +751 mb (Stone, IAEA, INDC(NDS)-0833, 2021).", "At Ir the calculation gives a contact hyperfine field of −91.6 T, counted as positive along the crystal's net spin moment.", "By Löwdin's projections in the DFT code, Ir's d orbitals hold 8.08 electrons, and dxy + dx²−y² − (dxz + dyz)/2 − dz² is +0.11, with z along the axis of Vzz. These counts move charge from anions to cations, so they compare only between sites with like neighbours, and to about 0.03 electron. A positive imbalance makes Vzz more positive, but uneven p orbitals, which aren't counted, often outweigh it.", "The isomer shift is against Ir metal, from the density at the nucleus by a straight line that is fitted to the measured shifts of 7 sites. So few sites make the known error itself unsure, and five of them are complex ions, which we calculated in salts of our own choice.", "The remaining notes are on the crystal's structure and ground state.", "Another structure of this formula, one from Alexandria in space group Cm, lies 16 meV per atom below the crystal."]}, "run_times": {"this_property": ["r²SCAN single point with electric field gradients (6 atoms, 5,500 k-points, spin-polarised): 58 s on 16 vCPUs (Intel Xeon).", "r²SCAN single point with electric field gradients on a coarser k-mesh as a check (6 atoms, 2,560 k-points, spin-polarised): 3.4 min on 4 vCPUs (Intel Xeon).", "r²SCAN single point (6 atoms, 1,260 k-points, spin-polarised): 94 s on 4 vCPUs (AMD EPYC).", "Together these used 35 vCPU-minutes."]}}